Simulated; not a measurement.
{"formula": "Au6GeBi2", "space_group": "P-3m1", "property": "Mössbauer parameters", "of": {"nucleus": "197Au"}, "method": {"name": "r²SCAN", "program": "dft", "known_error": "Those of linear gold(I) were 11 to 38% too small, and those of square-planar gold(III) up to 1.9 mm/s off, most of all where the measured one is near zero."}, "notes": ["Spin–orbit coupling is left out, which can move the gradients at and beside Au and Bi. In our tests it moved some heavy elements' by next to nothing, and Bi's in Bi₂Se₃ by over half."], "values": {"sites": {"Au": {"isomer_shift_mm_per_s": null, "quadrupole_splitting_mm_per_s": -0.76, "Vzz_1e21_V_per_m2": -7.13, "asymmetry": 0.25, "Vzz_axis": "at 47° to its shortest bond (to Ge)"}}}, "structure": {"cell": {"a": 6.136, "c": 5.727}, "sites": [["Au", "6i", 0.1788, 0.8212, 0.3118], ["Ge", "1a", 0, 0, 0], ["Bi", "2d", "1/3", "2/3", 0.8214]], "relaxed_in": "r²SCAN", "starting_structure": "a calculated one from the Alexandria database"}, "ground_state": {"method": "r²SCAN", "program": "dft", "energy_above_hull_meV_per_atom": 102, "magnetic_order": "none"}, "notes_on_the_results": {"notes": ["The parameters are for atoms at rest. Velocities are for the γ ray of 77.3 keV. The splitting has the sign of eQVzz, for the ground level's tabulated quadrupole moment Q of +547 mb (Stone, IAEA, INDC(NDS)-0833, 2021).", "At Au the isomer shift comes out as +1.20 mm/s.", "By Löwdin's projections in the DFT code, Au's d orbitals hold 9.71 electrons, and dxy + dx²−y² − (dxz + dyz)/2 − dz² is 0.00, with z along the axis of Vzz. These counts move charge from anions to cations, so they compare only between sites with like neighbours, and to about 0.03 electron. A positive imbalance makes Vzz more positive, but uneven p orbitals, which aren't counted, often outweigh it.", "The isomer shift is against a source in Pt, from the density at the nucleus by a straight line that is fitted to the measured shifts of 12 sites. It misses those by nearly a fifth of their range, so the shift isn't given as a value.", "The remaining notes are on the crystal's structure and ground state.", "Spin–orbit coupling takes the ground state's density of states at the Fermi level from 0.34 to 0.41 per eV per atom."]}, "run_times": {"this_property": ["r²SCAN single point with electric field gradients (9 atoms, 2,688 k-points): 2.2 min on 4 vCPUs (Intel Xeon).", "r²SCAN single point with electric field gradients on a coarser k-mesh as a check (9 atoms, 1,188 k-points): 88 s on 4 vCPUs (Intel Xeon).", "r²SCAN single point (9 atoms, 576 k-points): 29 s on 4 vCPUs (AMD EPYC).", "Together these used 17 vCPU-minutes."]}}